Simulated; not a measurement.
{"formula": "Sr2MnGe2O7", "space_group": "P-42_1m", "property": "refractive index and optical absorption", "method": {"name": "r²SCAN+U by independent particles, moved to HSE06's gap, without excitons, local fields, phonons or spin–orbit coupling", "program": "dft", "known_error": "We have no test on magnets, and in our tests on 54 other crystals with direct gaps over 1.2 eV, it missed the refractive index measured below the gap by 3% on average."}, "notes": ["In a magnet one shift for all transitions is crude, and those within an ion's own shell, which colour many such crystals, are missing.", "The onsets share the error of HSE06's gap. In our tests on eight chalcogenides of divalent manganese, HSE06 missed the measured gap by 0.3 eV on average, and was about 1 eV too narrow in the one oxide.", "The remaining notes are on the crystal's structure and ground state.", "In our tests on oxides of divalent Mn or Ni, the gap in r²SCAN with a U was mostly too narrow, by up to 1.8 eV.", "r²SCAN+U can choose the wrong magnetic order, or give one to a crystal that really has none."], "values": {"refractive_index_at_long_wavelengths": 1.73, "electronic_permittivity": 2.99, "refractive_index_at_589_nm": 1.75, "refractive_index_at_589_nm_by_polarisation": {"across c": 1.74, "along c": 1.78}, "birefringence_at_long_wavelengths": 0.033, "birefringence_at_589_nm": 0.033, "abbe_number": 40, "onset_of_direct_absorption_at_1_per_μm_eV": 3.75, "onset_above_band_gap_eV": 0.3, "onset_of_direct_absorption_at_10_per_μm_eV": 6.08, "direct_absorption_at_589_nm_per_μm": 0, "efficiency_of_an_ideal_solar_cell_0.5_μm_thick_by_direct_absorption_percent": 0.6}, "structure": {"cell": {"a": 8.294, "c": 5.32}, "sites": [["Sr", "4e", 0.1661, 0.6661, 0.4939], ["Mn", "2a", 0, 0, 0], ["Ge", "4e", 0.359, 0.859, 0.0565], ["O", "2c", 0, 0.5, 0.8127], ["O", "4e", 0.3614, 0.8614, 0.7327], ["O", "8f", 0.0806, 0.1843, 0.7835]], "relaxed_in": "r²SCAN+U (U = 1.7 eV on Mn)", "starting_structure": "a calculated one from the Materials Project"}, "ground_state": {"method": "r²SCAN+U", "program": "dft", "energy_above_hull_meV_per_atom": 0, "magnetic_order": "antiferromagnetic"}, "notes_on_the_results": {"notes": ["Every transition is moved up by 0.96 eV, which makes the least direct gap 3.47 eV, as in HSE06. The band gap in HSE06 is 3.45 eV, and without phonons nothing is absorbed between the two.", "The transition across r²SCAN+U's least direct gap, at Γ, is weak: its Kane energy 2|p|²/m is 0.16 eV, as a mean over polarisations (0.00 across c and 0.47 along c). The first transition at that point whose mean Kane energy is 1 eV or more lies 1.90 eV higher.", "The polarisations' onsets lie close together: their spread, from where one reaches 1 per μm to where all do, is 0.04 eV.", "Up to 10 eV, the mean ε₂, smoothed, has a peak of 3.3 at 8.8 eV."]}, "run_times": {"this_property": ["HSE06 single point with band energies (24 atoms, 36 k-points, bands at 1 k-point, spin-polarised): 92 s on 16 vCPUs (AMD EPYC).", "r²SCAN+U single point with independent-particle optics, 2 runs (24 atoms, 175 k-points, spin-polarised): 76 s (1 k-point for the optics, 69 empty bands) and 14 min (107 empty bands) on 16 vCPUs (AMD EPYC).", "Together these used 4.6 vCPU-hours."]}}